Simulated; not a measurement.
{"formula": "ZrVO4", "space_group": "C2/m", "property": "a calculation that gave no result", "of": {"calculation": "magnetocrystalline anisotropy", "settings": {"functional": "r2SCAN", "self-consistent": false}}, "method": {"name": "magnetocrystalline anisotropy, for the crystal as relaxed in r²SCAN+U (U = 1 eV on V)", "program": "dft"}, "notes": ["The remaining notes are on the crystal's structure and ground state.", "r²SCAN+U can choose the wrong magnetic order, or give one to a crystal that really has none.", "A U can give moments to a compound with one d electron that really has none, as it does the metal SrVO₃, and VO₂, whose ions really pair."], "caution": "The crystal's structure or ground state is in some doubt; see the notes after the results.", "structure": {"cell": {"a": 12.787, "b": 3.865, "c": 6.688, "beta": 107.46}, "sites": [["Zr", "4i", 0.1047, 0, 0.2123], ["V", "4i", 0.1951, 0, 0.7961], ["O", "4i", 0.0608, 0, 0.8799], ["O", "4i", 0.1284, 0, 0.5388], ["O", "4i", 0.2654, 0, 0.1387], ["O", "4i", 0.3448, 0, 0.7664]], "relaxed_in": "r²SCAN+U (U = 1 eV on V)", "starting_structure": "a calculated one from the Alexandria database"}, "ground_state": {"method": "r²SCAN+U", "program": "dft", "energy_above_hull_meV_per_atom": 53, "magnetic_order": "antiferromagnetic", "kind_of_order_is_decided_in_this_method": false}, "notes_on_the_results": {"notes": ["The anisotropy is not settled, since second variation couldn't be solved, and self-consistent runs alone aren't made for an order of so low a symmetry. The finest k-mesh has 32 points, with a smearing of 0.05 eV.", "The remaining notes are on the crystal's structure and ground state.", "Another structure of this formula, one from Alexandria in space group P2/c, lies 51 meV per atom below the crystal.", "The magnetic order is undecided, since the lowest states are too close to rank with confidence.", "The gap depends on the order: in r²SCAN+U and on the same k-points, another state, with a net moment of 1.0 μB per formula unit, has a gap that is 0.08 eV narrower."]}, "run_times": {"this_calculation": ["r²SCAN single point with force-theorem magnetic anisotropy, stopped by an error (24 atoms, 32 k-points, spin-polarised): 26 s on 16 vCPUs (AMD EPYC).", "r²SCAN single point (24 atoms, 32 k-points, spin-polarised): 35 s on 4 vCPUs (AMD EPYC).", "pymatgen, Ewald sums of magnetic dipoles: 1 s on 4 vCPUs (AMD EPYC).", "Together these used 9.3 vCPU-minutes."]}}